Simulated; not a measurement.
{"formula": "Cs4V2O3(SO4)4", "space_group": "P-1", "property": "orbital make-up of the electronic states", "method": {"name": "r²SCAN, with Löwdin's projections of the states", "program": "our DFT code", "known_error": "In our tests on 61 crystals, our DFT code and VASP agreed within 0.05 eV on a centre and 1 point on a share nine times in ten, but another choice of orbitals often changes a share by 10 to 60% of itself, and typically moves a centre by 0.1 eV, or by 0.3 for an early metal's d and 0.7 for a metal's p."}, "notes": ["Our DFT code projects the states on free atoms' orbitals, made orthogonal by Löwdin's method, and our own script averages over energy, so counts and shares are approximate.", "A shell's centre is the mean energy of the middle 80% of its filled states, over all its element's atoms, and its marks are the means around their 10% and 90% points. Its count includes its share of the bonds, so a formally empty shell has one too.", "What a shell has below the lowest energy that is counted, as in the 2s bands of N, O and F, is left out, so its count can be short.", "Energies are from the valence-band top, and states are counted down to −12 eV, or −17 for Cs 5p. A shell may have gaps between its marks, so its centre is a mean and needn't be a level. Weight in a distant band can pull a mark far out, and the centre too.", "The shares of the highest filled and the lowest empty state are means over any states that are degenerate with them. Those within 0.3 eV can differ, since a flatter band nearby can outweigh that state.", "The rest of the states lies in shells that aren't named, such as most elements' outer s, or in no orbital, as between the atoms. Most metals' empty p shells aren't projected on, so their neighbours' counts and shares take in part of that weight.", "The empty d shell of Cs isn't projected on, so the other atoms' shares take in part of that weight.", "These states are calculated without spin–orbit coupling, which would split Cs 5p.", "The remaining notes are on the crystal's structure and ground state.", "In our tests on thirteen oxides of pentavalent V, the gap in r²SCAN was from 13% narrower than the measured one to 30% wider, and more often wider."], "values": {"filled_shells": {"Cs 5p": {"electrons_per_atom": 6.0, "centre_eV": -5.56, "lower_mark_eV": -6.1, "upper_mark_eV": -4.6}, "V 3d": {"electrons_per_atom": 2.9, "centre_eV": -3.57, "lower_mark_eV": -6.0, "upper_mark_eV": -1.8}, "S 3p": {"electrons_per_atom": 1.2, "centre_eV": -5.95, "lower_mark_eV": -7.0, "upper_mark_eV": -3.4}, "O 2p": {"electrons_per_atom": 4.8, "centre_eV": -2.78, "lower_mark_eV": -6.4, "upper_mark_eV": -0.5}}, "shares_within_0.3_eV_of_the_valence_band_top_percent": {"O 2p": 99, "the rest": 1}, "shares_within_0.3_eV_of_the_conduction_band_bottom_percent": {"V 3d": 78, "O 2p": 20, "the rest": 2}, "shares_of_the_highest_filled_state_percent": {"O 2p": 98, "the rest": 2}, "shares_of_the_lowest_empty_state_percent": {"V 3d": 78, "O 2p": 20, "the rest": 2}}, "structure": {"cell": {"a": 8.214, "b": 11.085, "c": 11.849, "alpha": 79.83, "beta": 88.7, "gamma": 75.69}, "sites": [["Cs", "2i", 0.0321, 0.2789, 0.4126], ["Cs", "2i", 0.2622, 0.2164, 0.8881], ["Cs", "2i", 0.3185, 0.6895, 0.9014], ["Cs", "2i", 0.45, 0.8091, 0.4954], ["V", "2i", 0.1589, 0.9134, 0.1814], ["V", "2i", 0.2215, 0.5883, 0.2875], ["S", "2i", 0.1049, 0.0119, 0.6702], ["S", "2i", 0.1743, 0.4494, 0.1352], ["S", "2i", 0.3628, 0.0574, 0.2143], ["S", "2i", 0.4291, 0.4647, 0.6881], ["O", "2i", 0.0265, 0.4008, 0.142], ["O", "2i", 0.0741, 0.5758, 0.3734], ["O", "2i", 0.0659, 0.9477, 0.3807], ["O", "2i", 0.0708, 0.0302, 0.7997], ["O", "2i", 0.1267, 0.5935, 0.1338], ["O", "2i", 0.1665, 0.9015, 0.0508], ["O", "2i", 0.1804, 0.0923, 0.1711], ["O", "2i", 0.1962, 0.7543, 0.2536], ["O", "2i", 0.1821, 0.8783, 0.6749], ["O", "2i", 0.2135, 0.0937, 0.6257], ["O", "2i", 0.272, 0.4121, 0.25], ["O", "2i", 0.2841, 0.4193, 0.0419], ["O", "2i", 0.3324, 0.5955, 0.6665], ["O", "2i", 0.3453, 0.3769, 0.6519], ["O", "2i", 0.376, 0.0953, 0.3235], ["O", "2i", 0.3889, 0.9125, 0.2302], ["O", "2i", 0.4066, 0.5393, 0.3864], ["O", "2i", 0.4717, 0.099, 0.1266], ["O", "2i", 0.4984, 0.5772, 0.1945]], "relaxed_in": "r²SCAN", "starting_structure": "a calculated one from the Open Quantum Materials Database"}, "ground_state": {"method": "r²SCAN", "program": "our DFT code", "energy_above_hull_meV_per_atom": 0, "magnetic_order": "none"}, "notes_on_the_results": {"notes": ["The highest energy at which Cs 5p holds most of the states is −4.90 eV, and the next band begins 0.05 eV above that."]}, "run_times": {"this_property": ["Our DFT code, r²SCAN single point with density of states (58 atoms, 36 k-points, 210-point k-mesh for the density of states): 8.8 min on 16 vCPUs (AMD EPYC)."]}}